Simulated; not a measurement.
{"fragment": "Ta(N(CH3)2)4", "formula": "TaC8H24N4", "face": "ε-TaN(10-11)", "about": "Part of a network of reactions for the thermal atomic layer deposition of TaN on itself. The slab was cut from the crystal at rev-vdW-DF2's lattice (a = 5.210, c = 2.913 Å), and is 9.2 Å thick, with its lowest 58% of atoms held and N outermost. In rev-vdW-DF2 it had the lowest surface energy of 12 endings with the film's own formula, of 4 low-index faces that aren't polar, each in its smallest cell. In rev-vdW-DF2's tests of this slab with Cl, CO and an adatom, a finer k-mesh than the energies' moved an energy of adsorption by up to 0.02 eV (0.7%), a wider cell (where the site was the same) by 0.006 eV (0.3%), and more held layers by 0.03 eV (1.1%), where the percentages are of those energies' mean size. Vibrations are taken on a rigid slab, so by the reduced mass the stretch of a bond to one of its N, other than H's, can be a quarter or more too low. The film is taken to be this form of the crystal, though it may grow in another, or be amorphous.", "method": "Plane-wave PAW DFT. rev-vdW-DF2 made the structures and vibrations, from starts that learned potentials proposed, and r²SCAN+rVV10, optB88-vdW and RPBE are single points on those structures. optB88-vdW is close kin to rev-vdW-DF2, so their agreement shows little, and RPBE has no dispersion, so it binds large fragments too weakly. A star marks what is adsorbed. Each fragment is alone in its cell on a clean face, where a film that grows is crowded and rough. Energies are electronic, with no zero-point energy unless they say so. The slab is Ta84N84, with its lowest 98 atoms held, in a cell of 1.96 nm² by 27.5 Å, with a dipole correction. Its k-mesh is 2×2 shifted for structures and 2×2 shifted for energies, which are extrapolated from a Gaussian smearing of 0.2 eV. Each energy had a search for lower electronic states. rev-vdW-DF2's also tested for a magnet, and the other methods have spin only where it found one. Free molecules and solids were relaxed in rev-vdW-DF2 too, in cells and meshes of their own, and each method has one cutoff for them and the slab. Atoms count as bonded within 1.22 times the sum of their covalent radii plus 0.1 Å, and hollows of different stacking aren't told apart. Wavenumbers are with the slab held still, so by the reduced mass the stretch of a bond to one of its atoms is too low, by up to about half where that atom is much the lighter.", "search": "The learned potential PET-MAD relaxed 112 starts, which were made by docking it at random sites. It then tried 96 changes to the lowest. Another learned potential relaxed 144 more starts. DFT relaxed 4 of the proposed structures.", "known_errors": ["Against 9 binding energies of H, O and small molecules on Ru, Rh and Ir, derived from measurements, the mean absolute error was 0.33 eV (29% of the mean size) in rev-vdW-DF2, 0.49 (43%) in r²SCAN+rVV10, 0.33 (29%) in optB88-vdW and 0.29 (25%) in RPBE. In rev-vdW-DF2, all of them were too strong. RPBE's error is mostly that of NH₃ and two alkanes, which it binds too weakly or not at all. In rev-vdW-DF2, 7 differences between them of over 0.2 eV (0.61 on average) were 25% off, and 100% had the right sign. So rev-vdW-DF2 missed our pass mark (0.2 eV and 25%, with differences under 50% off and 85% right in sign). Trends between faces are barely tested. No measured case had a halogen, a precursor or a large ligand, or was on Mo or a compound.", "In all 26 whole reactions that were checked against tabulated enthalpies (of metal halides, carbonyls and RuO₄), all four methods put the way from the gaseous precursor to the film too far uphill, by a mean 1.6 to 1.9 eV a molecule (47% to 57% of the mean size). Their spread doesn't show this error, and how it's shared among the steps is unknown.", "A random 75 early fragments were searched again, about three times as hard and from another seed. In rev-vdW-DF2 that found a state over 0.1 eV lower (3% of a mean formation energy) in 6 of them, by at most 0.8 eV. The larger ones among them had had about 50 to 65 starts on PET-MAD, where later ones have 112."], "first_starts_that_became_something_else_on_PET-MAD": {"Ta(N(CH3)2)3* + N(CH3)2*": 21}, "formation_energy_eV": {"reaction": "Ta(solid) + 8 CH4(g) + 4 NH3(g) → Ta(N(CH3)2)4* + 10 H2(g)", "rev-vdW-DF2": 3.33, "r²SCAN+rVV10": 3.79, "optB88-vdW": 2.74, "RPBE": 8.11, "range": "5.37 eV, 120% of their mean size (1.05 eV without RPBE)", "signs": "agree"}, "in_rev-vdW-DF2": {"bonded": "Ta to 1 N and 4 Ta; N to 1 Ta (×2)", "bonds_to_the_slab_Å": {"Ta1–N(s)": [2.49], "Ta1–Ta(s)": [3.07, 3.17, 3.42, 3.43], "N15–Ta(s)": [2.15], "N24–Ta(s)": [2.17]}, "own_bonds_Å": {"Ta1–N6": 2.01, "C2–N6": 1.46, "N6–C7": 1.47, "Ta1–N15": 2.46, "C11–N15": 1.49, "N15–C16": 1.48, "Ta1–N24": 2.32, "C20–N24": 1.48, "N24–C25": 1.49, "Ta1–N33": 2.04, "C29–N33": 1.46, "N33–C34": 1.46}, "bader_charge_e": -0.23, "bader_charges_e": {"Ta1": 1.81, "C2": 0.31, "N6": -1.1, "C7": 0.32, "C11": 0.3, "N15": -1.18, "C16": 0.3, "C20": 0.3, "N24": -1.18, "C25": 0.29, "C29": 0.32, "N33": -1.11, "C34": 0.33}, "work_function_eV": {"clean": 4.27, "with_it": 3.52}, "d_band_centre_of_the_bonded_atoms_when_clean_eV": 0.9, "largest_move_of_a_slab_atom_Å": 0.19, "wavenumbers_cm-1": "44 56 74 83 100 106 118 129 130 134 170 187 195 209 213 220 233 254 261 272 281 286 294 296 306 316 330 337 359 389 400 409 428 433 466 501 533 540 548 885 888 919 937 995 1006 1018 1030 1055 1061 1069 1071 1082 1088 1097 1105 1111 1118 1120 1127 1189 1194 1217 1220 1366 1375 1380 1387 1395 1398 1406 1410 1413 1417 1419 1422 1423 1429 1431 1436 1440 1446 1449 1451 1458 1465 1473 1475 2855 2861 2864 2878 2883 2885 2886 2888 2906 2908 2917 2931 2933 2952 2957 2973 2976 3027 3033 3052 3059 3063 3080 3092", "poses_and_their_eV_above_it_on_the_structures_mesh": [["Ta to 1 N and 4 Ta; N to 1 Ta (×2)", 0.0], ["Ta to 4 Ta; N to 1 Ta (×2)", 0.05], ["Ta to 1 N and 3 Ta; N to 1 Ta (×2)", 0.08], ["Ta to 1 N and 2 Ta; C to 1 Ta; H to 1 Ta; N to 1 Ta (×2)", 0.23]], "structure_Å": "Ta1 0.00 0.00 1.64; C2 2.33 2.05 2.35; H3 2.64 1.86 1.31; H4 3.17 1.77 3.01; H5 2.14 3.13 2.49; N6 1.15 1.27 2.68; C7 0.83 1.56 4.09; H8 0.75 2.65 4.24; H9 -0.11 1.11 4.40; H10 1.64 1.19 4.74; C11 -1.69 2.58 2.55; H12 -1.70 2.27 3.61; H13 -2.47 3.36 2.43; H14 -0.73 3.03 2.30; N15 -2.01 1.42 1.69; C16 -3.31 0.92 2.20; H17 -4.05 1.74 2.15; H18 -3.68 0.08 1.60; H19 -3.21 0.62 3.25; C20 0.75 -3.20 2.16; H21 0.68 -3.24 3.26; H22 -0.24 -3.39 1.73; H23 1.41 -4.03 1.85; N24 1.31 -1.92 1.70; C25 2.60 -1.72 2.40; H26 3.28 -2.56 2.20; H27 2.43 -1.67 3.49; H28 3.09 -0.79 2.08; C29 -2.30 -1.76 3.06; H30 -2.94 -1.49 3.93; H31 -2.87 -1.62 2.14; H32 -2.09 -2.85 3.15; N33 -1.05 -1.02 3.06; C34 -0.38 -1.30 4.34; H35 0.68 -1.02 4.33; H36 -0.45 -2.37 4.60; H37 -0.88 -0.74 5.15; Ta(s) 0.60 0.90 -1.24; Ta(s) -1.82 -1.52 -0.85; Ta(s) -2.02 1.84 -0.42; Ta(s) 1.49 -1.85 -0.46; N(s) 1.94 0.09 0.09"}, "run_times": ["a search for a fragment's poses with the learned potential PET-MAD (205 atoms): 2,972 s on 16 vCPUs (Intel Xeon).", "relaxations with a learned potential, and not DFT (205 atoms): 46 s on one shared H100.", "rev-vdW-DF2 relaxation of a slab, 5 runs (168 to 205 atoms): 202 to 6,201 s each on 16 vCPUs (AMD EPYC, Intel Xeon).", "a run of the DFT code that needed more memory, 3 runs (168 to 205 atoms): 312 to 514 s each on 16 vCPUs (AMD EPYC, Intel Xeon).", "rev-vdW-DF2 single point on a slab, with a search for lower electronic states, 3 runs (168 to 205 atoms): 697 to 890 s each on 32 vCPUs (AMD EPYC).", "r²SCAN+rVV10 single point on a slab, with a search for lower electronic states, 2 runs (168 to 205 atoms): 681 to 1,000 s each on 16 vCPUs (Intel Xeon).", "optB88-vdW single point on a slab, with a search for lower electronic states, 2 runs (168 to 205 atoms): 247 to 496 s each on 16 vCPUs (Intel Xeon).", "RPBE single point on a slab, with a search for lower electronic states, 2 runs (168 to 205 atoms): 211 to 431 s each on 16 vCPUs (AMD EPYC, Intel Xeon).", "rev-vdW-DF2 single point on a slab, with a search for lower electronic states (168 atoms): 192 s on 16 vCPUs (AMD EPYC).", "rev-vdW-DF2 force constants of an adsorbate by finite differences in the DFT code, 7 runs (205 atoms): 3,148 to 12,801 s each on 16 vCPUs (AMD EPYC, Intel Xeon)."]}